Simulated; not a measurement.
{"formula": "Ba4GaSb4", "space_group": "P4_2/nmc", "property": "Mössbauer parameters", "of": {"nucleus": "121Sb"}, "method": {"name": "r²SCAN+rVV10", "program": "dft", "known_error": "In our tests its isomer shifts missed 16 measured ones by 0.5 mm/s on average, and its quadrupole couplings missed 83 measured ones of various elements, three of them Sb's, by 10% in the median."}, "notes": ["The parameters are for atoms at rest. Velocities are for the γ ray of 37.13 keV. The coupling is eQVzz, for the ground level's tabulated quadrupole moment Q of −543 mb (Stone, IAEA, INDC(NDS)-0833, 2021).", "The isomer shift is against InSb, from the density at the nucleus by a straight line that is fitted to the measured shifts of 16 sites. In our tests that line put InSb itself at +0.47 mm/s, and not at zero. How well it ranks similar crystals hasn't been tested.", "Spin–orbit coupling is left out, which can move the gradients at and beside Sb. In our tests it moved some heavy elements' by next to nothing, and Bi's in Bi₂Se₃ by over half."], "structure": {"origin_choice": 2, "cell": {"a": 9.941, "c": 7.161}, "sites": [["Ba", "8g", 0.25, 0.0136, 0.5507], ["Ga", "2a", 0.75, 0.25, 0.75], ["Sb", "8g", 0.25, 0.5194, 0.0459]], "relaxed_in": "r²SCAN+rVV10", "starting_structure": "a calculated one from the Alexandria database"}, "values": {"sites": {"Sb": {"isomer_shift_mm_per_s": 0.53, "quadrupole_coupling_mm_per_s": -10.19, "Vzz_1e21_V_per_m2": 23.2, "asymmetry": 0.21, "Vzz_axis": "towards a neighbouring Ga"}}}, "ground_state": {"method": "r²SCAN+rVV10", "program": "dft", "energy_above_hull_meV_per_atom": 47, "magnetic_order": "none"}, "notes_on_the_results": {"notes": ["By Löwdin's projections, Sb's valence shell holds 1.54 s and 3.78 p electrons, of which the p orbital along the axis of Vzz holds 1.07 electrons, and the two across it 1.36 each on average. These counts move charge from anions to cations, so they compare only between sites with like neighbours, and to about 0.03 electron. In our tests such counts followed large changes of a gradient, but not always those of about 10%. In a few test crystals an s electron was worth about −19 mm/s of shift, and a p electron +1."]}, "run_times": {"this_property": ["r²SCAN+rVV10 single point with electric field gradients, 2 runs (18 atoms): 15 s (175 k-points) and 21 s (300 k-points) on 16 vCPUs (AMD EPYC).", "r²SCAN+rVV10 single point (18 atoms, 175 k-points): 41 s on 16 vCPUs (Intel Xeon).", "Together these used 21 vCPU-minutes."]}}